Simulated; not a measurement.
{"formula": "TaVSi", "space_group": "P-62m", "property": "magnetic moments under pressure", "method": {"name": "r²SCAN, from cells of slightly less and more volume with the shape and atoms relaxed, at 0 K", "program": "dft", "known_error": "In our tests of r²SCAN on three strongly magnetic metals, the net moment's fall with pressure was within 12% of the measured one in two of them, but three times too small in YFe₂, and in 29 crystals whose d ln m/d ln V was 1 or more, another meta-GGA found no magnetic order in half, and typically differed by a factor of two in the rest."}, "notes": ["r²SCAN can give V, Cr or Mn moments that are too large, or that the real metal lacks, and may then make it far too soft. In one test, on ten metals in which a third or more of the atoms were of those elements and had at least 1 μB, three bulk moduli were 24 to 43% below the measured ones, and the rest within 18%.", "The values leave out spin–orbit coupling.", "The remaining notes are on the crystal's structure and ground state.", "r²SCAN can give a metal moments that are too large, or that the real one lacks, and can choose the wrong order."], "caution": "The crystal's structure or ground state is in some doubt; see the notes after the results.", "structure": {"cell": {"a": 6.69, "c": 3.406}, "sites": [["Ta", "3f", 0.4074, 0, 0], ["V", "3g", 0.7456, 0, 0.5], ["Si", "1a", 0, 0, 0], ["Si", "2d", "1/3", "2/3", 0.5]], "relaxed_in": "r²SCAN", "starting_structure": "a calculated one from the Alexandria database"}, "values": {"log_moment_slope_with_log_volume": 1.53, "hydrostatic_bulk_modulus_GPa": 206}, "ground_state": {"method": "r²SCAN", "program": "dft", "energy_above_hull_meV_per_atom": 58, "magnetic_order": "ferromagnetic"}, "notes_on_the_results": {"notes": ["With 2% less and more volume (steps of 0.02 in ln V), and the shape and atoms relaxed, in the same magnetic order, the pressure changes by +4.31 and −3.95 GPa, which is a bulk modulus of 206 GPa. Each 1% of volume changes a by 0.31% and c by 0.38%.", "The integral of the spin density's size, which is 0.57 μB per atom, changes by −2.97% when squeezed and by +3.14% when stretched, so d ln m/d ln V is 1.53. The net moment changes by −0.012 and +0.012 μB per formula unit.", "The remaining notes are on the crystal's structure and ground state.", "The crystal lies 58 meV per atom above another structure of this formula, one from Alexandria in space group Pnma."]}, "run_times": {"this_property": ["r²SCAN relaxation in a fixed cell, 5 runs (9 atoms, 960 k-points, spin-polarised): from 19 s (1 step) to 26 s (3 steps) on 16 vCPUs (Intel Xeon), summing to 1.9 min."]}}